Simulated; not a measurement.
{"formula": "Cu2MgO4", "space_group": "I4_1/a", "property": "Seebeck coefficient against doping and temperature", "of": {"carriers": "electrons"}, "method": {"name": "Boltzmann equation at a constant relaxation time, on r²SCAN's bands with spin–orbit coupling", "program": "The DFT code and BoltzTraP2 26.3.1", "known_error": "In our tests on 18 doped crystals with gaps under 1 eV in r²SCAN, it missed 76 measured coefficients by 24 μV/K in the median, and nine in ten by under 100."}, "notes": ["BoltzTraP2 interpolated the bands from 105 k-points that symmetry leaves distinct, and misses further points near the edges by about 1 meV.", "Each mass is that of one parabolic band with as many electrons and the same conductivity or Seebeck coefficient. Those are of the electrons alone, and count the undoped crystal's own among them.", "The values without an axis are for grains of all orientations side by side.", "While one sign of carrier conducts, the coefficient depends on how the relaxation time changes with energy, and not on its length. The second set of values has scattering in proportion to the density of states, which in doped crystals missed measurements by more, nearly always falling short, and sometimes had the wrong sign.", "The highest power factor is sought among the dopings of 10¹⁷ to 10²¹ per cm³ that give the coefficient the carriers' own sign, and leave the Fermi level within 0.5 eV of the gap.", "Doping only moves the Fermi level in the static crystal's bands, which is crude at 10²¹ per cm³. Phonon drag and polarons are left out, and whether the crystal can be so doped or so heated isn't calculated.", "The remaining notes are on the crystal's structure and ground state.", "In our tests on oxides and fluorides of Cu or Ag that is beyond divalent, the gap in r²SCAN was typically 45 to 65% narrower than HSE06's, which may itself be too wide."], "caution": "Some of these results are doubtful; see the notes after them.", "values": {"net_doping_per_cm3": [1e+18, 1e+19, 1e+20, 1e+21], "seebeck_coefficient_microvolt_per_K": {"300 K": [-592, -394, -202, -58], "600 K": [-669, -477, -281, -108], "900 K": [-412, -485, -328, -143]}, "seebeck_coefficient_with_scattering_by_density_of_states_microvolt_per_K": {"300 K": [-550, -353, -167, -34], "600 K": [-630, -434, -239, -69], "900 K": [-530, -465, -281, -97]}, "seebeck_coefficient_by_axis_microvolt_per_K": {"a": {"300 K": [-588, -390, -198, -54], "600 K": [-663, -470, -275, -101], "900 K": [-421, -480, -320, -135]}, "c": {"300 K": [-614, -416, -223, -72], "600 K": [-692, -504, -308, -130], "900 K": [-381, -503, -356, -168]}}, "conductivity_over_relaxation_time_1e18_per_ohm_m_s": {"300 K": [0.015, 0.15, 1.5, 14], "600 K": [0.014, 0.14, 1.4, 13], "900 K": [0.065, 0.15, 1.3, 12]}, "conductivity_over_relaxation_time_by_axis_1e18_per_ohm_m_s": {"a": {"300 K": [0.019, 0.18, 1.8, 16], "600 K": [0.017, 0.17, 1.7, 15], "900 K": [0.076, 0.18, 1.5, 14]}, "c": {"300 K": [0.0067, 0.067, 0.71, 9.0], "600 K": [0.0081, 0.08, 0.81, 9.2], "900 K": [0.044, 0.099, 0.86, 9.1]}}, "undoped_seebeck_coefficient_microvolt_per_K": {"600 K": -477, "900 K": -376}, "undoped_seebeck_coefficient_with_scattering_by_density_of_states_microvolt_per_K": {"600 K": -782, "900 K": -535}, "undoped_seebeck_coefficient_by_axis_microvolt_per_K": {"a": {"600 K": -527, "900 K": -388}, "c": {"600 K": -298, "900 K": -334}}, "undoped_conductivity_over_relaxation_time_1e18_per_ohm_m_s": {"600 K": 0.0019, "900 K": 0.06}, "undoped_conductivity_over_relaxation_time_by_axis_1e18_per_ohm_m_s": {"a": {"600 K": 0.0022, "900 K": 0.069}, "c": {"600 K": 0.0012, "900 K": 0.041}}, "undoped_carriers_of_each_sign_per_cm3": {"600 K": 1.1e+17, "900 K": 3.7e+18}, "fermi_level_above_the_conduction_band_bottom_eV": {"300 K": [-0.11, -0.05, 0.02, 0.17], "600 K": [-0.28, -0.16, -0.04, 0.15], "900 K": [-0.36, -0.28, -0.11, 0.12]}, "conductivity_mass_in_electron_masses": {"300 K": [1.9, 1.9, 1.9, 2.1], "600 K": [2.0, 2.0, 2.0, 2.1], "900 K": [2.1, 2.1, 2.1, 2.3]}, "seebeck_mass_in_electron_masses": {"300 K": [2.1, 2.1, 2.1, 2.0], "600 K": [2.0, 2.0, 2.0, 2.0], "900 K": [2.0, 2.0, 2.0, 1.9]}, "highest_power_factor_over_relaxation_time_1e10_W_per_m_K2_s": {"300 K": 6.5, "600 K": 16, "900 K": 25}, "doping_at_that_power_factor_per_cm3": {"300 K": 2e+20, "600 K": 5e+20, "900 K": 8e+20}, "seebeck_coefficient_at_that_power_factor_microvolt_per_K": {"300 K": -142, "600 K": -148, "900 K": -160}, "gap_of_these_bands_eV": 0.92}, "structure": {"origin_choice": 2, "cell": {"a": 5.368, "c": 9.313}, "sites": [["Cu", "8c", 0, 0, 0], ["Mg", "4b", 0, 0.25, 0.625], ["O", "16f", 0.1569, 0.0468, 0.8272]], "relaxed_in": "r²SCAN", "starting_structure": "a calculated one from the Alexandria database"}, "ground_state": {"method": "r²SCAN", "program": "dft", "energy_above_hull_meV_per_atom": 12, "magnetic_order": "none"}, "notes_on_the_results": {"notes": ["The undoped crystal's own electrons and holes change the coefficient by 10 μV/K or more up to 10¹⁹ per cm³ at 900 K, and the second set's often at heavier doping and lower temperature too. Those values hang on the gap, and on giving electrons and holes the same relaxation time. r²SCAN usually makes a gap too narrow.", "The bands have a gap of 0.92 eV, against a gap of 0.92 eV without spin–orbit coupling.", "Within 0.3 eV of their bottom, the conduction bands have minima at Γ (one valley).", "The undoped values hang on the gap, and the coefficient above all on the assumption that electrons and holes have the same relaxation time. At 300 K the gap is too wide for the sums to give them."]}, "run_times": {"this_property": ["r²SCAN+SOC single point with band energies, 2 runs (14 atoms, 128 k-points): 11 s (bands at 48 k-points) and 19 s (bands at 97 k-points) on 16 vCPUs (AMD EPYC).", "BoltzTraP2, band interpolation and Boltzmann transport (14 atoms, 14 bands, 105 irreducible k-points): 6 s on 4 vCPUs (AMD EPYC).", "BoltzTraP2, band interpolation and search for valleys (14 atoms, 14 bands, 105 irreducible k-points): 2 s on 4 vCPUs (AMD EPYC).", "Together these used 8.5 vCPU-minutes."]}}